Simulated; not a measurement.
{"formula": "Ac2SbH3", "space_group": "C2/m", "property": "band gap", "method": {"name": "HSE06, without phonons or spin–orbit coupling, but for the values that name the coupling", "program": "dft", "known_error": "In our tests on 150 semiconductors to which it gave 1 to 4 eV, HSE06 missed the measured gap by 0.3 eV on average, and was up to about 1 eV too narrow in ionic ones."}, "notes": ["HSE06's band edges were sought on its k-mesh, at points where the ground state's bands lie at or near their edges, and where its own levels pointed to a narrower gap. So a place that symmetry doesn't fix is usually taken from those bands, and is only rough.", "The change that spin–orbit coupling makes to the gap is from HSE06 made self-consistent with it.", "In our tests on 16 gaps under 4 eV, HSE06 with the coupling was 0.2 eV narrower than measured on average, and it can be 1 eV narrower in an ionic crystal.", "Coordinates of k are in the reciprocal axes of the conventional cell."], "structure": {"cell": {"a": 16.527, "b": 4.324, "c": 7.854, "beta": 114.92}, "sites": [["Ac", "4i", 0.0276, 0, 0.2627], ["Ac", "4i", 0.2946, 0, 0.3047], ["Sb", "4i", 0.3689, 0, 0.9525], ["H", "4i", 0.0946, 0, 0.6211], ["H", "4i", 0.1935, 0, 0.4788], ["H", "4i", 0.4362, 0, 0.5808]], "relaxed_in": "r²SCAN", "starting_structure": "a calculated one from the Alexandria database"}, "values": {"band_gap_eV": 1.41, "gap_type": "indirect", "valence_top_at": "near k = (0, 0.06, 0)", "conduction_bottom_at": "near k = (1, 0.25, 0)", "least_direct_gap_eV": 1.53, "least_direct_gap_at": "near k = (0.62, 0, −0.34)", "band_gap_with_spin_orbit_eV": 1.3, "least_direct_gap_with_spin_orbit_eV": 1.47}, "ground_state": {"method": "r²SCAN", "program": "dft", "energy_above_hull_meV_per_atom": 21, "band_gap_eV": 1.23, "band_gap_with_spin_orbit_eV": 1.14, "magnetic_order": "none"}, "run_times": {"this_property": ["HSE06 single point with band energies (12 atoms, 80 k-points, bands at 8 k-points): 28 s on 32 vCPUs (Intel Xeon).", "HSE06 single point with band energies (12 atoms, 16 k-points, bands at 3 k-points): 9 s on 16 vCPUs (AMD EPYC).", "HSE06+SOC single point with band energies (12 atoms, 16 k-points, bands at 3 k-points): 14 min on 32 vCPUs (Intel Xeon).", "Together these used 7.9 vCPU-hours."]}}